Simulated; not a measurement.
{"formula": "Fe10O11", "space_group": "P-1", "property": "refractive index and optical absorption", "method": {"name": "r²SCAN+U by independent particles, moved to HSE06's gap, without excitons, local fields, phonons or spin–orbit coupling", "program": "dft", "known_error": "We have no test on magnets, and in our tests on 54 other crystals with direct gaps over 1.2 eV, it missed the refractive index measured below the gap by 3% on average."}, "notes": ["Those differ slightly, which adds to the error of any difference between the runs, and can by itself fail a check.", "In a magnet one shift for all transitions is crude, and those within an ion's own shell, which colour many such crystals, are missing.", "The onsets share the error of HSE06's gap. In our tests on 44 magnetic insulators of 3d metals, HSE06 missed the measured gap, mostly an edge of absorption, by 0.7 eV on average, and was usually too wide.", "The remaining notes are on the crystal's structure and ground state.", "In our tests on oxides, the gap in r²SCAN with a U missed measured ones by 0.5 eV on average, and was about as often too wide as too narrow.", "r²SCAN+U can choose the wrong magnetic order, or give one to a crystal that really has none."], "caution": "The crystal's structure or ground state is in some doubt; see the notes after the results.", "structure": {"cell": {"a": 6.68, "b": 6.841, "c": 10.635, "alpha": 97.2, "beta": 103.52, "gamma": 108.25}, "sites": [["Fe", "1a", 0, 0, 0], ["Fe", "1b", 0, 0, 0.5], ["Fe", "2i", 0.082, 0.4416, 0.1353], ["Fe", "2i", 0.0914, 0.4642, 0.6416], ["Fe", "2i", 0.1675, 0.9157, 0.2763], ["Fe", "2i", 0.2627, 0.3609, 0.4033], ["Fe", "2i", 0.2736, 0.3484, 0.91], ["Fe", "2i", 0.3529, 0.8157, 0.5495], ["Fe", "2i", 0.369, 0.8248, 0.0515], ["Fe", "2i", 0.4429, 0.2581, 0.6867], ["Fe", "2i", 0.4694, 0.2695, 0.1853], ["O", "2i", 0.027, 0.7178, 0.5485], ["O", "2i", 0.0629, 0.739, 0.0756], ["O", "2i", 0.1321, 0.1843, 0.7024], ["O", "2i", 0.1514, 0.171, 0.1971], ["O", "2i", 0.2378, 0.6537, 0.3366], ["O", "2i", 0.2265, 0.608, 0.8395], ["O", "2i", 0.3184, 0.0856, 0.4675], ["O", "2i", 0.3456, 0.1189, 0.9941], ["O", "2i", 0.397, 0.5294, 0.1183], ["O", "2i", 0.428, 0.5547, 0.6224], ["O", "2i", 0.4785, 0.0094, 0.2516]], "relaxed_in": "r²SCAN+U (U = 2.5 eV on Fe)", "starting_structure": "a calculated one from the Materials Project"}, "values": {"refractive_index_at_long_wavelengths": 2.29, "electronic_permittivity": 5.22, "refractive_index_at_589_nm": 2.73, "refractive_index_at_589_nm_by_polarisation": {"at 38° from a": 2.33, "at 43° from c": 2.83, "at 41° from b": 3.01}, "birefringence_at_long_wavelengths": 0.118, "birefringence_at_589_nm": 0.682, "abbe_number": null, "onset_of_direct_absorption_at_1_per_μm_eV": 1.7, "onset_above_band_gap_eV": 0.02, "onset_of_direct_absorption_at_10_per_μm_eV": 2.11, "direct_absorption_at_589_nm_per_μm": 8.9, "efficiency_of_an_ideal_solar_cell_0.5_μm_thick_by_direct_absorption_percent": 25.6}, "ground_state": {"method": "r²SCAN+U", "program": "dft", "energy_above_hull_meV_per_atom": 41, "magnetic_order": "antiferromagnetic"}, "notes_on_the_results": {"notes": ["Every transition is moved up by 0.47 eV, which makes the least direct gap 1.69 eV, as in HSE06. That is also its band gap. The calculated cell, of 84 atoms, is nearly 44 copies of a smaller one, whose bands it folds together, so the least direct gap here may be an indirect gap of that smaller cell.", "The transition across r²SCAN+U's least direct gap is forbidden or nearly so: its Kane energy 2|p|²/m is under 0.01 eV. No transition at that point up to 3.0 eV higher has a mean Kane energy of 1 eV.", "Some polarisation reaches 1 per μm at 1.69 eV, and at 2.80 eV all of them do, a spread of 1.11 eV. The first polarisation lies at 30° from b and the last at 38° from a, 76° apart.", "Up to 9 eV, the mean ε₂, smoothed by 0.1 eV, has peaks of 2.1 at 2.2 eV, 3.8 at 4.5 eV, 5.2 at 5.9 eV and 4.5 at 7.1 eV.", "Light of 589 nm lies above the direct gap, so the index there is the real part of a complex one, which we haven't tested and which can change fast with the wavelength. The mean index doesn't rise from 656 nm to 486, where it is 2.49 and 2.26, so it has no Abbe number.", "Sunlight (AM1.5G) offers 22.9 mA/cm² above the band gap of 1.69 eV, of which a film 500 nm thick on a mirror, with no reflection at its front, absorbs 20.1. With only the radiative loss of a perfect absorber with that gap, a film's efficiency would be 25.6%.", "The remaining notes are on the crystal's structure and ground state.", "The lowest calculated mixture of competing phases rests on the fitted energy of Fe, with which that metal's compounds are usually off by 0.1 eV for each of its atoms, and seldom by over 0.3. Alloys and other metal-rich compounds of Fe are left out in r²SCAN+U, and one of them might lower the mixture."]}, "run_times": {"this_property": ["HSE06 single point with band energies (84 atoms, 6 k-points, bands at 3 k-points, spin-polarised): 3.8 min on 32 vCPUs (AMD EPYC).", "PBEsol+U single point, 2 runs (84 atoms, 4 k-points, spin-polarised): 28 to 32 s each on 16 vCPUs (AMD EPYC).", "PBEsol+U search for the lowest filling of the orbitals (84 atoms, 4 k-points, spin-polarised, light settings): 14 min on 16 vCPUs (AMD EPYC).", "HSE06 single point with band energies (84 atoms, 6 k-points, bands at 3 k-points, spin-polarised): 3.5 h on 32 vCPUs (AMD EPYC).", "r²SCAN+U single point with independent-particle optics, 2 runs (84 atoms, 56 k-points, spin-polarised): 13 min (1 k-point for the optics, 301 empty bands) and 2.4 h (408 empty bands, k·p interpolation between the k-points) on 32 vCPUs.", "Together these used 200 vCPU-hours."]}}